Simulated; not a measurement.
{"formula": "Sc2CrFeSi2C", "space_group": "Cm", "property": "altermagnetism and spin splitting", "method": {"name": "r²SCAN", "program": "dft", "known_error": "Its classing of a given order agreed with a second analysis for all 137 antiferromagnets in our tests, so it is as sure as the calculated order and structure."}, "notes": ["In the calculated order, spins are parallel out to 5.14 Å, and opposed in all of the Cr–Fe pairs at 5.28 Å and in none of the Cr–Cr pairs at 5.45 Å. The real crystal's pattern can be another.", "The remaining notes are on the crystal's structure and ground state.", "r²SCAN puts the magnetic metals Cr, Fe and Co too low in energy beside many of their compounds, so one that has been made can seem unstable, most of all where that element is among its competing phases.", "r²SCAN can give a metal moments that are too large, or that the real one lacks, and can choose the wrong order."], "values": {"is_altermagnet": false, "largest_spin_moment_within_a_sphere_μB": 1.44}, "structure": {"cell": {"a": 10.272, "b": 3.617, "c": 6.591, "beta": 125.91}, "sites": [["Sc", "2a", 0, 0, 0], ["Sc", "2a", 0.1317, 0, 0.5715], ["Cr", "2a", 0.3628, 0, 0.2025], ["Fe", "2a", 0.7715, 0, 0.375], ["Si", "2a", 0.4211, 0, 0.6128], ["Si", "2a", 0.7037, 0, 0.9571], ["C", "2a", 0.5657, 0, 0.2867]], "relaxed_in": "r²SCAN", "starting_structure": "a calculated one from the Open Quantum Materials Database"}, "ground_state": {"method": "r²SCAN", "program": "dft", "energy_above_hull_meV_per_atom": 17, "magnetic_order": "antiferromagnetic"}, "notes_on_the_results": {"notes": ["It isn't an altermagnet, since a translation takes one spin's atoms to the other's, which makes the two spins' bands the same at every k-point. None of the orders that were searched is one."]}}